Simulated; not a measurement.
{"formula": "Ti2Pd2AlSb", "space_group": "I-42d", "property": "self-trapping of a carrier as a small polaron", "of": {"carrier": "electron"}, "method": {"name": "r²SCAN supercell at one k-point, searched from several distortions in PBEsol, with the carrier's self-interaction avoided by taking its energy from an orbital of the distorted, neutral cell and its forces from a run with a twentieth of it", "program": "VASP 6.6.1, with our DFT code for the permittivities", "known_error": "In 34 cases in oxides and halides, of which only three were free holes, it agreed with measurement on whether a carrier traps itself."}, "notes": ["A starting distortion around a single atom was calculated for Ti and Pd, and for no other element.", "The values leave out spin–orbit coupling.", "The remaining notes are on the crystal's structure and ground state.", "In an intermetallic compound, boride, carbide or silicide of a transition metal, the gap in r²SCAN can be too wide as well as too narrow."], "values": {"trapping_energy_eV": 0.0}, "structure": {"cell": {"a": 6.075, "c": 12.145}, "sites": [["Ti", "8c", 0, 0, 0.2448], ["Pd", "8d", 0.2383, 0.25, 0.125], ["Al", "4a", 0, 0, 0], ["Sb", "4b", 0, 0, 0.5]], "relaxed_in": "r²SCAN", "starting_structure": "a calculated one from the Open Quantum Materials Database"}, "ground_state": {"method": "r²SCAN", "program": "our DFT code", "energy_above_hull_meV_per_atom": 59, "magnetic_order": "none"}, "notes_on_the_results": {"notes": ["The supercell has 60 atoms, and its images lie 11.4 Å apart. In that cell, at one mean-value k-point, away from Γ, VASP relaxed two starting distortions with PBEsol, in which none bound the electron, and then the likeliest of them with r²SCAN. In r²SCAN, at that k-point, the undistorted cell's lowest empty orbital is 58% on Ti and 38% on Pd, counting only what lies within spheres about the atoms, which would miss much of it if it is s-like.", "No self-trapped electron was found. From the likeliest starting structure it spread too far to count as localised in both functionals, even when the forces that it exerts on the atoms were artificially increased. So the trapping energy is given as 0. A large polaron, wider than the cell, isn't ruled out."]}, "run_times": {"this_property": ["Our DFT code, r²SCAN single point (12 atoms, 75 k-points): 6 s on 4 vCPUs (AMD EPYC).", "Our DFT code, r²SCAN DFPT Γ-point phonons, permittivity and Born charges with their ground state (12 atoms, 200 k-points, further k-points of its own for the field's response): 2.5 min on 16 vCPUs (Intel Xeon)."]}}